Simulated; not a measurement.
{"formula": "GaAlP2", "space_group": "P-4m2", "property": "point defect", "of": {"defect": "Si on Al's site"}, "method": {"name": "DD-RSH-CAM supercell at one k-point, with the atoms held where r²SCAN left them after a search in PBEsol, and corrected for its size", "program": "VASP 6.6.1, with our DFT code for the band gap and the permittivities, and pydefect 0.10.1 for the correction", "known_error": "Seventeen donors' levels were 0.19 eV from measured ones on average, but the six deeper than 0.1 eV were 0.4 off and the worst 1.7."}, "notes": ["Charges from +1 to −3 were calculated, in a supercell of 48 atoms whose images lie 10.2 Å apart. There, at one mean-value k-point, away from Γ, VASP relaxed 16 defect structures with PBEsol, and then, with r²SCAN, the best at each charge that the defect held. A relaxation stops, often at its first step in the second functional, once it is predicted to gain under 4 meV more in the first or 8 meV in the second, and that gain is counted. One that runs out of steps may have up to 50 meV left. The size correction (after Kumagai and Oba) uses a static permittivity of 10.4 to 10.5 by axis.", "Only the nearest neighbours are listed, so longer bonds may be left out.", "A shallow level's depth isn't the hybrid's own, since the model takes its mass and permittivity from the study in r²SCAN.", "The remaining notes are on the crystal's structure and ground state.", "The gap in r²SCAN is typically 20 to 30% too narrow, by our tests."], "caution": "Some of these results are doubtful; see the notes after them.", "values": {"host_band_gap_eV": 2.4, "stable_charges": [1, 0], "transition_levels": [{"charges": "+1/0", "above_valence_band_eV": 2.33, "below_conduction_band_eV": 0.07, "kind": "shallow donor"}]}, "structure": {"cell": {"a": 3.867, "c": 5.464}, "sites": [["Ga", "1a", 0, 0, 0], ["Al", "1c", 0.5, 0.5, 0.5], ["P", "2g", 0, 0.5, 0.2501]], "relaxed_in": "r²SCAN", "starting_structure": "a calculated one from the Materials Project"}, "ground_state": {"method": "r²SCAN", "program": "our DFT code", "energy_above_hull_meV_per_atom": 4, "magnetic_order": "none"}, "notes_on_the_results": {"notes": ["VASP then ran DD-RSH-CAM on three of the defect's structures and on the perfect cell, with the atoms held. Those are the states that were stable in r²SCAN or might become so, and the hybrid hasn't tested any other charge. The valence-band top is the perfect cell's highest level, moved by r²SCAN's step from its k-point to the true top, and the gap of 2.4 eV is DD-RSH-CAM's by our DFT code. DD-RSH-CAM's share of exact exchange falls from 100% at short range to 12% at long range, which is the inverse of the crystal's electronic permittivity, and is half way between at 0.4 Å.", "As the Fermi level rises through the gap, the defect's charge goes from +1 to 0. (+1/0) is shallow: no deeper state of its electron was found, and a hydrogen-like model with a calculated band mass of 0.53 free-electron masses binds it by roughly 0.065 eV. No negative state was found to be stable in the gap (though the crossing (+1/−1) lies only 0.21 eV inside the conduction band).", "Counting from the valence-band top, the study from r²SCAN's energies, in HSE06's gap of 2.3 eV, has (+1/0) shallow, about 0.065 eV from the conduction-band bottom by a hydrogen-like model.", "At a charge of +1, it has 4 P at 2.29 Å, where Al had 4 P at 2.37 Å.", "Another form of this crystal is 1 meV per atom lower, so this one may be unstable to a distortion that this supercell can't hold."]}, "run_times": {"this_property": ["Our DFT code, r²SCAN DFPT permittivity and Born charges with their ground state (4 atoms, 245 k-points, 700-point k-mesh for the density and further k-points of its own for the field's response): 22 s on 4 vCPUs (Intel Xeon 6975P-C).", "Our DFT code, RPA@r²SCAN dielectric matrix at one q-point with its ground state (4 atoms, 4 k-points, 733 empty bands, 150 eV screening cutoff): 9 s on 4 vCPUs (Intel Xeon).", "Our DFT code, DD-RSH-CAM single point (4 atoms, 108 k-points): 6 s on 16 vCPUs (AMD EPYC).", "Our DFT code, DD-RSH-CAM's screened stand-in single point with band energies (4 atoms, 108 k-points, bands at 1 k-point): 12 s on 16 vCPUs (Intel Xeon).", "Our DFT code, r²SCAN single point (4 atoms, 108 k-points): 3 s on 4 vCPUs (AMD EPYC 9R45).", "Our DFT code, HSE06 single point with band energies (4 atoms, 108 k-points, bands at 1 k-point): 12 s on 16 vCPUs (Intel Xeon).", "Our DFT code, r²SCAN single point with band energies (4 atoms, 216 k-points, bands at 4 k-points): 5 s on 4 vCPUs (Intel Xeon 6975P-C).", "Our DFT code, r²SCAN DFPT Γ-point phonons, permittivity and Born charges with their ground state (4 atoms, 245 k-points, 700-point k-mesh for the density and further k-points of its own for the field's response): 22 s on 4 vCPUs (Intel Xeon 6975P-C).", "pydefect, finite-size charge corrections, 19 runs: 2 to 4 s each on 4 vCPUs, summing to 49 s.", "Its runs, timed or not, include those on the perfect crystal, and the semilocal search for the defect's structures."]}}